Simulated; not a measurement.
{"formula": "VZn2In", "space_group": "P4/mmm", "property": "plasma frequency and Fermi velocity", "method": {"name": "r²SCAN", "program": "The DFT code and BoltzTraP2 26.3.1", "known_error": "In our tests on 28 metals, its plasma frequencies missed the measured ones by 13% in the median and were mostly too high, most of all in the magnets Fe and FeSn, at 1.7 and 2.6 times the measured."}, "notes": ["BoltzTraP2 interpolated the bands from 165 irreducible k-points. The sums over the Fermi surface are at 300 K, without spin–orbit coupling. The plasma frequency is Drude's, unscreened. All electrons are taken to have one mean free path λ, which isn't calculated. Correlations that make electrons heavier are left out.", "These are the figures of the magnetic order that is given, and can change much with that order.", "The remaining notes are on the crystal's structure and ground state.", "r²SCAN can give a metal moments that are too large, or that the real one lacks, and can choose the wrong order."], "values": {"plasma_frequency_eV": 3.04, "rms_fermi_velocity_1e5_m_per_s": 4.09, "resistivity_times_mean_free_path_1e-16_ohm_m2": 24.0, "lowest_plasma_frequency_eV": 2.78, "highest_plasma_frequency_eV": 3.51, "resistivity_times_mean_free_path_along_best_axis_1e-16_ohm_m2": 19.7, "resistivity_times_mean_free_path_along_worst_axis_1e-16_ohm_m2": 26.8}, "structure": {"cell": {"a": 4.02, "c": 3.95}, "sites": [["V", "1a", 0, 0, 0], ["Zn", "2e", 0, 0.5, 0.5], ["In", "1c", 0.5, 0.5, 0]], "relaxed_in": "r²SCAN", "starting_structure": "a calculated one from the Alexandria database"}, "ground_state": {"method": "r²SCAN", "program": "dft", "energy_above_hull_meV_per_atom": 80, "magnetic_order": "antiferromagnetic"}, "notes_on_the_results": {"notes": ["The plasma frequency is 2.78 eV in the ab plane and 3.51 along c, with a root mean square of 3.04. On their own k-mesh, these sums have 0.34 states per eV and atom at the Fermi level.", "The resistivity times λ is 26.8 × 10⁻¹⁶ Ω m² in the ab plane and 19.7 along c, with a harmonic mean of 24.0."]}, "run_times": {"this_property": ["r²SCAN single point with band energies, 3 runs (8 atoms, 648 k-points, spin-polarised): from 10 s (bands at 69 k-points) to 21 s (bands at 320 k-points) on 16 vCPUs (AMD EPYC), summing to 42 s.", "BoltzTraP2, band interpolation and Boltzmann transport, 2 runs (8 atoms, 10 bands): 4 s (69 irreducible k-points) and 5 s (165 irreducible k-points) on 4 vCPUs (Intel Xeon).", "Together these used 12 vCPU-minutes."]}}